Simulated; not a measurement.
{"formula": "Rb3Ag2MgBr9", "space_group": "P-3m1", "property": "orbital make-up of the electronic states", "method": {"name": "r²SCAN+rVV10, with Löwdin's projections of the states", "program": "our DFT code", "known_error": "In our tests on 61 crystals, our DFT code and VASP agreed within 0.05 eV on a centre and 1 point on a share nine times in ten, but another choice of orbitals often changes a share by 10 to 60% of itself, and typically moves a centre by 0.1 eV, or by 0.3 for an early metal's d and 0.7 for a metal's p."}, "notes": ["Our DFT code projects the states on free atoms' orbitals, made orthogonal by Löwdin's method, and our own script averages over energy, so counts and shares are approximate.", "A shell's centre is the mean energy of the middle 80% of its filled states, over all its element's atoms, and its marks are the means around their 10% and 90% points. Its count includes its share of the bonds, so a formally empty shell has one too.", "Energies are from the Fermi level, and states are counted down to −12 eV, or −17 for Rb 4p and Br 4p. A shell may have gaps between its marks, so its centre is a mean and needn't be a level. Weight in a distant band can pull a mark far out, and the centre too.", "Densities of states are of both spins, and are converged to about 5%, except beside narrow peaks and in dips. Those at the Fermi level are averaged over about 0.1 eV, so beside a steep edge they take in its tail.", "The empty d shell of Rb isn't projected on, though those of Ca, Sr and Ba are. So the other atoms' figures take in part of that weight, and can read up to about a fifth higher than they would beside one of those three.", "The rest of the states lies in shells that aren't named, such as most elements' outer s, or in no orbital, as between the atoms. Most metals' empty p shells aren't projected on, so their neighbours' counts and shares take in part of that weight.", "These states are calculated without spin–orbit coupling, which would split Br 4p and Rb 4p."], "caution": "The crystal's structure or ground state is in some doubt; see the notes after the results.", "structure": {"cell": {"a": 7.524, "c": 9.25}, "sites": [["Rb", "1a", 0, 0, 0], ["Rb", "2d", "1/3", "2/3", 0.3398], ["Ag", "2d", "1/3", "2/3", 0.8353], ["Mg", "1b", 0, 0, 0.5], ["Br", "3e", 0.5, 0, 0], ["Br", "6i", 0.1647, 0.8353, 0.6656]], "relaxed_in": "r²SCAN+rVV10", "starting_structure": "a calculated one from the Alexandria database"}, "values": {"filled_shells": {"Rb 4p": {"electrons_per_atom": 6.0, "centre_eV": -9.83, "lower_mark_eV": -9.9, "upper_mark_eV": -9.8}, "Ag 4d": {"electrons_per_atom": 9.6, "centre_eV": -3.75, "lower_mark_eV": -4.9, "upper_mark_eV": -1.6}, "Br 4p": {"electrons_per_atom": 5.6, "centre_eV": -1.94, "lower_mark_eV": -4.2, "upper_mark_eV": -0.8}}, "states_at_the_fermi_level_per_eV_per_atom": 0.2, "mean_states_per_eV_per_atom_in_ranges_from_the_fermi_level": {"−1.5 to 0 eV": 1.03, "−0.3 to 0 eV": 0.16, "0 to 0.3 eV": 0.43, "0 to 1.5 eV": 0.089}, "shares_at_the_fermi_level_percent": {"Br 4p": 69, "Ag 4d": 27, "the rest": 3}, "states_at_the_fermi_level_per_eV_per_atom_of_its_element": {"Ag 4d": 0.42, "Br 4p": 0.24}}, "ground_state": {"method": "r²SCAN+rVV10", "program": "our DFT code", "energy_above_hull_meV_per_atom": 38, "magnetic_order": "none"}, "notes_on_the_results": {"notes": ["Within 1.5 eV of the Fermi level the density of states, per eV and atom and averaged over about 0.1 eV, is highest (1.82) at −1.35 eV. It stays above half of that from −2.38 to −0.58 eV, which reaches beyond those 1.5 eV. Within 1.5 eV of the Fermi level it is lowest (0.000) at the upper end of that range.", "The remaining notes are on the crystal's structure and ground state.", "The ground state's Fermi level lies about 0.3 eV below a gap of about 2.6 eV, with 2 holes between them for every 15 atoms.", "By the formula's charges, there are holes on its Ag or its anions, which r²SCAN+rVV10 may spread too far. So the real crystal may have moments or a gap, as most other salts with such holes do in our calculations."]}, "run_times": {"this_property": ["Our DFT code, r²SCAN+rVV10 single point with density of states (15 atoms, 144 k-points, 700-point k-mesh for the density of states): 35 s on 16 vCPUs (Intel Xeon)."]}}